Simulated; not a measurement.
{"formula": "FrYZnSe3", "space_group": "Cmcm", "property": "orbital make-up of the electronic states", "method": {"name": "r²SCAN+rVV10, with Löwdin's projections of the states", "program": "our DFT code", "known_error": "In our tests on 61 crystals, our DFT code and VASP agreed within 0.05 eV on a centre and 1 point on a share nine times in ten, but another choice of orbitals often changes a share by 10 to 60% of itself, and typically moves a centre by 0.1 eV, or by 0.3 for an early metal's d and 0.7 for a metal's p."}, "notes": ["Our DFT code projects the states on free atoms' orbitals, made orthogonal by Löwdin's method, and our own script averages over energy, so counts and shares are approximate.", "A shell's centre is the mean energy of the middle 80% of its filled states, over all its element's atoms, and its marks are the means around their 10% and 90% points. Its count includes its share of the bonds, so a formally empty shell has one too.", "In our tests against measurement (in arXiv:1505.05245 and arXiv:2007.11150), r²SCAN put the d states of Zn and Cd 1.6 to 3.2 eV too high.", "Energies are from the valence-band top, and states are counted down to −17 eV. A shell may have gaps between its marks, so its centre is a mean and needn't be a level. Weight in a distant band can pull a mark far out, and the centre too.", "The shares of the highest filled and the lowest empty state are means over any states that are degenerate with them. Those within 0.3 eV can differ, since a flatter band nearby can outweigh that state.", "The rest of the states lies in shells that aren't named, such as most elements' outer s, or in no orbital, as between the atoms. At the lowest empty state it is so large that the named shells are a poor description. Most metals' empty p shells aren't projected on, so their neighbours' counts and shares take in part of that weight.", "The d shell of Y is wide enough to take in part of the neighbours' states, so its weight in the filled states can be too high.", "These states are calculated without spin–orbit coupling, which would split Se 4p.", "The remaining notes are on the crystal's structure and ground state.", "Nearly all the compounds of Fr from which the hull is built are copies of like elements' compounds, so a missing competing phase is likelier than usual.", "The gap in r²SCAN+rVV10 is typically 20 to 30% too narrow, by our tests.", "With spin–orbit coupling a gap in r²SCAN+rVV10 is usually too narrow, so it needn't be nearer the real one than the gap without."], "structure": {"cell": {"a": 4.136, "b": 16.122, "c": 10.926}, "sites": [["Fr", "4c", 0, 0.2593, 0.25], ["Y", "4a", 0, 0, 0], ["Zn", "4c", 0, 0.5407, 0.25], ["Se", "4c", 0, 0.948, 0.25], ["Se", "8f", 0, 0.3833, 0.5582]], "relaxed_in": "r²SCAN+rVV10", "starting_structure": "a guess, made by putting other elements into another crystal's structure, with its cell estimated from like compounds, by learned potentials and a fit to DFT's volumes"}, "values": {"filled_shells": {"Y 4d": {"electrons_per_atom": 1.8, "centre_eV": null, "lower_mark_eV": null, "upper_mark_eV": -1.1}, "Zn 3d": {"electrons_per_atom": 10.0, "centre_eV": -6.35, "lower_mark_eV": -6.5, "upper_mark_eV": -6.2}, "Se 4p": {"electrons_per_atom": 5.0, "centre_eV": -1.74, "lower_mark_eV": -3.8, "upper_mark_eV": -0.6}}, "shares_within_0.3_eV_of_the_valence_band_top_percent": {"Se 4p": 94, "Zn 3d": 2, "Y 4d": 1, "the rest": 3}, "shares_within_0.3_eV_of_the_conduction_band_bottom_percent": {"Y 4d": 64, "Se 4p": 9, "the rest": 26}, "shares_of_the_highest_filled_state_percent": {"Se 4p": 97, "Zn 3d": 2, "the rest": 2}, "shares_of_the_lowest_empty_state_percent": {"Y 4d": 40, "Se 4p": 8, "the rest": 52}}, "ground_state": {"method": "r²SCAN+rVV10", "program": "our DFT code", "energy_above_hull_meV_per_atom": 0, "magnetic_order": "none"}, "notes_on_the_results": {"notes": ["Part of Y 4d lies far down, among the s bands, which pull its lower mark down to −11.2 eV, and can pull its centre too, which comes out at −3.00 eV, so neither is given as a value."]}, "run_times": {"this_property": ["Our DFT code, r²SCAN+rVV10 single point with density of states (12 atoms, 108 k-points, 980-point k-mesh for the density of states): 63 s on 16 vCPUs (Intel Xeon)."]}}